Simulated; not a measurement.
{"formula": "Fe2RhGe", "space_group": "F-43m", "property": "optical response and colour of a metal", "method": {"name": "r²SCAN", "program": "dft", "known_error": "In our tests on 21 metals, its reflectance near 633 nm missed the measured one by 4 percentage points in the median, but by 19 to 28 in copper, TiN and AuAl₂, and in an earlier test by 38 in VN."}, "notes": ["The spectrum is that of independent particles, without local fields or spin–orbit coupling. The free electrons' damping isn't calculated, but taken as 0.1 eV. The transitions between bands are smeared by 0.1 eV, and their lifetimes, which would smooth peaks and dips, are left out.", "A reflectance is a flat surface's at normal incidence, and the colour is that of its mirror reflection in daylight. They and ε are means over polarisations. The film is free-standing and has that mean ε, and the sunlight is AM1.5G. The sphere is far smaller than the wavelength, and a value for a range is a mean over photon energy. The dip is the lowest clear local minimum from 390 to 750 nm, and its place is only rough.", "These are the figures of the magnetic order that is given, and can change much with that order. The plasma energy and colour can be far off if the moments are false.", "The lowest plasmon is taken as the first energy at which ε₁ rises through zero with an ε₂ under 2, or under 5 if that zero is sharp. The strongest peak of energy loss can lie far higher. Over 8 eV ε₁ often grazes zero, so the plasmon can be many eV wide, and another zero could have counted. Its energy hasn't been tested against measurement.", "The remaining notes are on the crystal's structure and ground state.", "r²SCAN puts the magnetic metals Cr, Fe and Co too low in energy beside many of their compounds, so one that has been made can seem unstable, most of all where that element is among its competing phases.", "r²SCAN can give a metal moments that are too large, or that the real one lacks, and can choose the wrong order."], "values": {"unscreened_plasma_energy_of_free_electrons_eV": 5.4, "lowest_plasmon_eV": 9.03, "interband_onset_eV": null, "reflectance_percent": {"450 nm": 43, "550 nm": 56, "633 nm": 64, "650 nm": 64}, "permittivity_at_633_nm": {"ε1": -8.6, "ε2": 25}, "dip_in_reflectance": {"wavelength_nm": 430, "reflectance_percent": 41}, "interband_ε2": {"0.5 eV": 33, "0.75 eV": 15, "1 eV": 13, "1.25 eV": 19, "1.5 eV": 30, "2 eV": 22, "3 eV": 16, "5 eV": 9.6}, "plasmonic_quality_−ε1/ε2_at_633_nm": 0.34, "colour_CIELAB": {"L*": 80, "a*": 2, "b*": 13, "C*": 13}, "sunlight_absorbed_by_an_opaque_piece_percent": 42, "daylight_through_a_10_nm_film_percent": 26, "absorption_of_a_small_sphere_in_water_um2_per_um3": {"400 to 700 nm": 16, "700 to 1350 nm": 5.1}, "mean_interband_ε2_from_800_to_2500_nm": 20}, "structure": {"cell": {"a": 5.879}, "sites": [["Fe", "4a", 0, 0, 0], ["Fe", "4c", 0.25, 0.25, 0.25], ["Rh", "4b", 0.5, 0.5, 0.5], ["Ge", "4d", 0.75, 0.75, 0.75]], "relaxed_in": "r²SCAN", "starting_structure": "a calculated one from the Open Quantum Materials Database"}, "ground_state": {"method": "r²SCAN", "program": "dft", "energy_above_hull_meV_per_atom": 62, "magnetic_order": "ferromagnetic"}, "notes_on_the_results": {"notes": ["The mean ε₁ first rises through zero at 1.08 eV, but with an ε₂ of 15 that is too damped to count as a plasmon. The lowest zero that is sharp, or has little loss, is the plasmon at 9.03 eV.", "Up to 8 eV, the mean ε₂ of the transitions between bands has local peaks of 33 at 1.7 eV, 18 at 3.1 eV, 11 at 4.6 eV and 9.1 at 7.1 eV. It is already over 1 at 0.3 eV, the lowest energy that is looked at, so no onset is given. A clear window, in which it stays under 1 just above the plasmon, is looked for only where the plasmon lies under 5 eV.", "Between 0.5 and 5 eV, a small sphere of it in water absorbs with its most prominent peak at 4.12 eV, where its cross-section for each volume is 44 μm² per μm³ and ε is −0.09 + 8.6i. The sphere's plasmon needs ε₁ near −3.5 and a small ε₂."]}, "run_times": {"this_property": ["r²SCAN single point with independent-particle optics (4 atoms, 16×16×16 k-mesh, 68 bands, k·p interpolation between the k-points, spin-polarised): 76 s on 4 vCPUs (AMD EPYC)."]}}